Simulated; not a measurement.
{"formula": "NH4V3O8", "space_group": "P2_1/m", "property": "effective masses", "method": {"name": "r²SCAN+rVV10 without spin–orbit coupling or phonons, as the bare bands' conductivity masses, averaged over each edge's carriers at 300 K", "program": "The DFT code and BoltzTraP2 26.3.1"}, "notes": ["The layers lie in the ab plane.", "A carrier's mass is the harmonic mean over directions.", "The distance to the next band is the least at one k-point, among the states within 0.1 eV of the edge.", "Values are capped at 50 mₑ. A heavier mass is only rough, and the interpolation's noise can make it far too light.", "Coordinates of k are in the reciprocal axes of the conventional cell.", "The remaining notes are on the crystal's structure and ground state.", "In our tests on thirteen oxides of pentavalent V, the gap in r²SCAN was from 13% narrower than the measured one to 30% wider, and more often wider."], "caution": "Some of these results are doubtful; see the notes after them.", "values": {"electron_mass_mₑ": 3.1, "electron_masses_by_direction_mₑ": {"along b": 1.9, "along a": 2.3, "normal to the ab plane": "over 50"}, "electron_mass_within_layers_mₑ": 2.1, "electron_density_of_states_mass_mₑ": 4.6, "effective_density_of_conduction_states_at_300_K_per_cm3": 2.5e+20, "conduction_bottom_at": "zone-boundary point k = (0.5, 0, −0.5)", "distance_to_the_next_conduction_band_eV": 0.33, "hole_mass_mₑ": 8.6, "hole_masses_by_direction_mₑ": {"along b": 6.1, "along a": 6.3, "normal to the ab plane": 41}, "hole_mass_within_layers_mₑ": 6.2, "hole_density_of_states_mass_mₑ": 8.8, "effective_density_of_valence_states_at_300_K_per_cm3": 6.6e+20, "valence_top_at": "Γ", "distance_to_the_next_valence_band_eV": 0.0}, "structure": {"cell": {"a": 4.939, "b": 8.388, "c": 7.86, "beta": 98.58}, "sites": [["N", "2e", 0.0881, 0.25, 0.4219], ["H", "2e", 0.167, 0.25, 0.5514], ["H", "2e", 0.2516, 0.25, 0.3561], ["H", "4f", 0.0332, 0.6522, 0.6105], ["V", "2e", 0.0671, 0.25, 0.9258], ["V", "4f", 0.4498, 0.5536, 0.1838], ["O", "2e", 0.3985, 0.25, 0.7455], ["O", "2e", 0.8722, 0.25, 0.0695], ["O", "4f", 0.1256, 0.5993, 0.2302], ["O", "4f", 0.3156, 0.0882, 0.9963], ["O", "4f", 0.4105, 0.5649, 0.6702]], "relaxed_in": "r²SCAN+rVV10", "starting_structure": "a measured one from the Crystallography Open Database"}, "ground_state": {"method": "r²SCAN+rVV10", "program": "dft", "energy_above_hull_meV_per_atom": 24, "magnetic_order": "none"}, "notes_on_the_results": {"notes": ["Electrons, whose edge lies at the zone-boundary point k = (0.5, 0, −0.5): 1.89 mₑ along b, 2.34 along a and 500 normal to the ab plane, with a harmonic mean of 3.13. Within the layers the mass runs from 1.89 mₑ along b to 2.34 along a, with a harmonic mean of 2.09. Their density-of-states mass, with all bands and valleys, is 4.61 mₑ. At the edge's own wavevector, the next band lies 0.57 eV higher. Among the states within 0.1 eV of the edge, that vertical distance falls to about 0.33 eV."], "on_the_method": {"known_error": "We have no test on bands as narrow as its electrons' and holes', whose masses depend strongly on the functional, and whose real carriers often hop as small polarons."}}, "run_times": {"this_property": ["r²SCAN+rVV10 single point with band energies, 6 runs (32 atoms, 36 k-points): from 8 s (bands at 1 k-point) to 29 s (bands at 287 k-points) on 16 vCPUs (AMD EPYC), summing to 2.0 min.", "BoltzTraP2, band interpolation and Boltzmann transport (32 atoms, 7 bands, 496 irreducible k-points): 5 s on 4 vCPUs (Intel Xeon).", "Together these used 32 vCPU-minutes."]}}